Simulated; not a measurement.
{"material": "Fe(110) on SiO₂(100) (rutile structure)", "family": "metal films on oxides and halides", "design": {"metal": "Fe(110)", "substrate": "r-SiO2(100)"}, "interface": "Fe(110) on SiO₂(100) (rutile structure)", "metal_structure": "bcc", "model": "A clean film on a clean face, at 0 K. It is strained to a common cell with at least six of its atoms to a layer, and never to a smaller one or a multiple of that, even where the two lattices match, so it usually meets the face at many different sites. The work of adhesion is the work to part them, or twice the metal's surface energy if that is less. The contact angle follows from it by the Young–Dupré equation.", "method": "r²SCAN+rVV10 with PAW at 450 eV, in the DFT code. The learned potential PET-MAD searched for the face's reconstruction and the film's placing, and DFT relaxed the lowest that it found, with the ceramic's lower half held and the film's outer layers rigid. There is no dipole correction. Each material's crystal and surface energy, and an insulator's band edges, were calculated once beforehand, and aren't among this design's timed runs.", "check_against_measurements": {"summary": "The work of adhesion was compared with published wetting, mostly read at second hand (Harding 1970, Ogino 1973, Li 1992, Gladkikh 2015, and others). Nearly all is of liquid drops, whose works were divided by 0.78, the median ratio of the liquids' measured tensions to the calculated surface energies. On 46 pairs, changes were 0.73 J/m² off, against 0.84 for predicting none, but changes of substrate alone were no better than predicting none, and Fe, Co and Ni on silica came out about 1 J/m² too low. So the least change is supported only for a change of metal. A single contact angle, fitted to all pairs, does better, at 0.60. Pairs that reacted in the laboratory were left out, though some are allowed here, such as Ti on MgO. The angle was not scored, and the height and the barrier are unchecked. Three pairs that were found later, on Y₂O₃ and BaTiO₃, were missed by 0.4 to 0.6 J/m², and leave those figures nearly as they are. Only 16 of the listed crystals were compared, so the rest are unchecked, as are films of Sb, Bi and compounds.", "properties": {"work of adhesion": {"bar": "missed, with an error in a change of 0.73 J/m² where at most 0.45 was allowed, and 73% of signs right where 80% were needed", "least_change_taken_as_resolved": "0.8 J/m²"}}, "failed": {"a work of adhesion's change between two substrates": "an error in a change of 0.68 J/m², against a bar of 0.45 and 0.60 for predicting no change"}}, "warnings": ["PET-MAD has no spin and distorts iron films, so this placing is little better than random. A defect left in the film can lower the work by about 0.25 J/m².", "The pair was screened for reactions by a potential with no spin, which can miss this metal's."], "work_of_adhesion_J_per_m2": 0.78, "work_to_part_J_per_m2": 0.78, "work_to_part_before_sides_relax_J_per_m2": 2.4, "work_to_part_by_PET_MAD_J_per_m2": 0.98, "given_back_as_sides_relax_J_per_m2": {"film": 0.06, "ceramic": 1.56}, "contact_angle_degrees": 137, "metal_surface_energy_J_per_m2": 2.84, "ceramic_surface_energy_mean_of_both_faces_J_per_m2": 1.63, "first_layer_above_highest_ceramic_atom_angstrom": 1.9, "first_layer_to_nearest_ceramic_atom": {"Fe–O": {"least_angstrom": 2.01, "mean_angstrom": 2.43, "film_atoms": 8, "film_atoms_near_the_least": 5, "near_means_within_angstrom": 0.35}, "Fe–Si": {"least_angstrom": 2.47, "mean_angstrom": 3.16, "film_atoms": 8, "film_atoms_near_the_least": 1, "near_means_within_angstrom": 0.35}}, "in_the_top_angstrom_of_a_cell_of_the_bare_face": "1 O and 1 Si", "area_angstrom2": 44.6, "film_principal_strains": [0.0022, -0.0356], "angle_as_laid_between_film_shortest_in_plane_bond_and_face_shortest_repeat_degrees": 12.6, "k_mesh": [5, 3, 1], "electron_barrier_with_HSE06_edges_eV": 3.65, "ceramic_HSE06_gap_on_its_mesh_eV": 7.74, "barrier_range_over_the_middle_atoms_eV": 2.27, "barrier_definition": "The bulk's HSE06 conduction edge, lined up on the electrostatic potential at the slab's middle atoms, less the slab's r²SCAN+rVV10 Fermi level. The range is the span of those atoms' line-ups. That span is between single sites of a thin, relaxed slab, and isn't the mean's error. In 173 test designs the innermost atoms alone moved the mean by at most about 0.25 eV.", "bulk_HSE06_and_r2SCAN_edges_seconds_on_16_CPUs": 4, "crystals": ["SiO₂ is indexed in P42/mnm, with a = 4.175 Å, c = 2.668 Å, as DFT relaxed it. It started from the Crystallography Open Database's entry 9005796, which PET-MAD relaxed first."], "structure_relaxed_by_PET_MAD": {"cell_angstrom": [[-4.175, 2.668, 0.0], [-4.175, -8.004, 0.0], [0.0, 0.0, 26.781]], "elements": ["O", "O", "O", "O", "Si", "Si", "Si", "Si", "O", "O", "O", "O", "O", "O", "O", "O", "Si", "Si", "Si", "Si", "O", "O", "O", "O", "O", "O", "O", "O", "Si", "Si", "Si", "Si", "O", "O", "O", "O", "O", "O", "O", "O", "Si", "Si", "Si", "Si", "O", "O", "O", "O", "Fe", "Fe", "Fe", "Fe", "Fe", "Fe", "Fe", "Fe", "Fe", "Fe", "Fe", "Fe", "Fe", "Fe", "Fe", "Fe", "Fe", "Fe", "Fe", "Fe", "Fe", "Fe", "Fe", "Fe", "Fe", "Fe", "Fe", "Fe", "Fe", "Fe", "Fe", "Fe"], "positions_angstrom": [[-3.599, -6.671, 5.5], [-3.599, -4.003, 5.5], [-3.599, 1.332, 5.5], [-3.599, -1.336, 5.5], [-4.075, -5.337, 6.406], [-4.075, -2.669, 6.406], [-8.251, -5.337, 6.406], [-4.075, -0.002, 6.406], [-5.099, -4.002, 7.15], [-5.099, -1.334, 7.15], [-5.099, -6.67, 7.15], [-0.924, -1.334, 7.15], [-7.115, -5.336, 7.694], [-2.939, -5.336, 7.694], [-2.939, -0.001, 7.694], [-2.939, -2.668, 7.694], [-6.256, -4.002, 8.477], [-6.256, -1.334, 8.477], [-6.256, -6.67, 8.477], [-2.08, -1.334, 8.477], [-5.452, -5.336, 9.29], [-5.452, -2.668, 9.29], [-1.277, -0.0, 9.29], [-5.452, -0.0, 9.29], [-7.532, -3.997, 9.81], [-3.356, -3.985, 9.843], [-3.374, 1.316, 9.81], [-3.31, -1.339, 9.8], [-4.169, -5.319, 10.58], [-4.205, -2.615, 10.623], [-8.373, -5.35, 10.544], [-4.238, -0.057, 10.586], [-5.054, -4.003, 11.376], [-5.017, -1.328, 11.354], [-5.064, -6.673, 11.352], [-0.884, -1.331, 11.394], [-7.215, -5.336, 11.917], [-3.1, -5.371, 12.038], [-3.03, 0.013, 11.971], [-3.049, -2.656, 12.081], [-6.221, -3.956, 12.576], [-6.695, -1.309, 13.277], [-6.23, -6.656, 12.567], [-2.042, -1.338, 12.622], [-5.738, -5.323, 13.547], [-5.6, -2.701, 13.552], [-1.493, 0.055, 13.559], [-1.512, -2.526, 13.733], [-7.55, -1.553, 15.444], [-9.625, -0.189, 15.472], [-9.761, -2.603, 15.535], [-10.039, -5.065, 15.524], [-10.318, -7.597, 15.679], [-7.649, -3.934, 15.675], [-12.141, -3.715, 15.642], [-12.406, -6.182, 15.784], [-5.937, -1.481, 17.244], [-8.003, -0.137, 17.233], [-8.256, -2.612, 17.43], [-8.657, -5.031, 17.418], [-8.883, -7.407, 17.447], [-10.284, -1.284, 17.397], [-10.69, -3.702, 17.377], [-10.92, -6.078, 17.406], [-7.053, -1.612, 19.262], [-9.14, -0.278, 19.262], [-9.662, -2.612, 19.262], [-10.184, -4.947, 19.262], [-10.706, -7.281, 19.262], [-7.575, -3.946, 19.262], [-12.272, -3.613, 19.262], [-12.794, -5.947, 19.262], [-5.748, -1.112, 21.281], [-7.836, 0.222, 21.281], [-8.358, -2.112, 21.281], [-8.88, -4.447, 21.281], [-9.401, -6.781, 21.281], [-10.445, -0.778, 21.281], [-10.967, -3.113, 21.281], [-11.489, -5.447, 21.281]]}, "structure_relaxed_by_DFT": {"cell_angstrom": [[-4.175, 2.668, 0.0], [-4.175, -8.004, 0.0], [0.0, 0.0, 26.781]], "elements": ["O", "O", "O", "O", "Si", "Si", "Si", "Si", "O", "O", "O", "O", "O", "O", "O", "O", "Si", "Si", "Si", "Si", "O", "O", "O", "O", "O", "O", "O", "O", "Si", "Si", "Si", "Si", "O", "O", "O", "O", "O", "O", "O", "O", "Si", "Si", "Si", "Si", "O", "O", "O", "O", "Fe", "Fe", "Fe", "Fe", "Fe", "Fe", "Fe", "Fe", "Fe", "Fe", "Fe", "Fe", "Fe", "Fe", "Fe", "Fe", "Fe", "Fe", "Fe", "Fe", "Fe", "Fe", "Fe", "Fe", "Fe", "Fe", "Fe", "Fe", "Fe", "Fe", "Fe", "Fe"], "positions_angstrom": [[-3.599, -6.671, 5.5], [-3.599, -4.003, 5.5], [-3.599, 1.332, 5.5], [-3.599, -1.336, 5.5], [-4.075, -5.337, 6.406], [-4.075, -2.669, 6.406], [-8.251, -5.337, 6.406], [-4.075, -0.002, 6.406], [-5.099, -4.002, 7.15], [-5.099, -1.334, 7.15], [-5.099, -6.67, 7.15], [-0.924, -1.334, 7.15], [-7.115, -5.336, 7.694], [-2.939, -5.336, 7.694], [-2.939, -0.001, 7.694], [-2.939, -2.668, 7.694], [-6.256, -4.002, 8.477], [-6.256, -1.334, 8.477], [-6.256, -6.67, 8.477], [-2.08, -1.334, 8.477], [-5.452, -5.336, 9.29], [-5.452, -2.668, 9.29], [-1.277, 0.0, 9.29], [-5.452, 0.0, 9.29], [-7.533, -4.0, 9.782], [-3.352, -3.987, 9.819], [-3.37, 1.318, 9.784], [-3.311, -1.338, 9.781], [-4.158, -5.324, 10.581], [-4.188, -2.616, 10.627], [-8.366, -5.352, 10.547], [-4.223, -0.052, 10.593], [-5.036, -3.996, 11.358], [-5.007, -1.33, 11.343], [-5.055, -6.679, 11.332], [-0.868, -1.338, 11.371], [-7.202, -5.34, 11.889], [-3.089, -5.384, 11.994], [-3.005, 0.011, 11.941], [-3.032, -2.648, 12.052], [-6.215, -3.965, 12.549], [-6.691, -1.304, 13.28], [-6.216, -6.672, 12.564], [-2.017, -1.346, 12.62], [-5.671, -5.33, 13.476], [-5.642, -2.731, 13.563], [-1.431, 0.028, 13.528], [-1.432, -2.568, 13.666], [-7.368, -1.817, 15.598], [-9.354, -0.43, 15.503], [-9.973, -2.782, 15.48], [-10.505, -5.152, 15.511], [-11.002, -7.519, 15.547], [-7.885, -4.112, 15.757], [-12.506, -3.77, 15.626], [-12.988, -6.083, 15.515], [-6.007, -1.308, 17.583], [-8.108, 0.03, 17.618], [-8.632, -2.305, 17.613], [-9.177, -4.644, 17.629], [-9.68, -6.979, 17.594], [-10.693, -0.964, 17.624], [-11.233, -3.297, 17.624], [-11.766, -5.642, 17.605], [-7.33, -1.795, 19.651], [-9.418, -0.461, 19.651], [-9.94, -2.796, 19.651], [-10.462, -5.13, 19.651], [-10.984, -7.464, 19.651], [-7.852, -4.13, 19.651], [-12.549, -3.796, 19.651], [-13.071, -6.13, 19.651], [-6.025, -1.295, 21.67], [-8.113, 0.039, 21.67], [-8.635, -2.295, 21.67], [-9.157, -4.63, 21.67], [-9.679, -6.964, 21.67], [-10.722, -0.962, 21.67], [-11.244, -3.296, 21.67], [-11.766, -5.63, 21.67]]}, "run_times": ["search of a film's placings with PET-MAD (80 atoms): 64 s on 16 vCPUs (Intel Xeon).", "r²SCAN+rVV10 relaxation of a slab, 6 runs (32 to 80 atoms): 56 to 2,050 s each on 16 vCPUs (AMD EPYC, Intel Xeon).", "r²SCAN+rVV10 levels of a slab (80 atoms): 270 s on 16 vCPUs (AMD EPYC)."]}